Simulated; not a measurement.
{"formula": "AgGaS2", "space_group": "I-42d", "property": "point defect", "of": {"defect": "Ga on Ag's site"}, "method": {"name": "r²SCAN supercell at one k-point, searched from several starting structures in PBEsol, corrected for its size, and set against HSE06's band edges, with the energies of the states that are stable or nearly so from a larger supercell of 96 atoms", "program": "VASP 6.6.1, with our DFT code for the band edges and the permittivity, and pydefect 0.10.1 for the correction", "known_error": "This sort of defect wasn't checked systematically, but donors' levels deeper than 0.1 eV were 0.4 eV from measured ones on average, and anion vacancies' 0.6 eV; formation energies were 0.5 eV off for Schottky and Frenkel pairs, nearly all in halides, and a like calculation of neutral oxygen vacancies was 0.8 eV off; those tests had no larger supercell."}, "notes": ["Charges from +2 to 0 were calculated, in a supercell of 48 atoms whose images lie 10.5 Å apart. There, at one mean-value k-point, away from Γ, VASP relaxed 13 defect structures with PBEsol, and then, with r²SCAN, the best at each charge that the defect held. A relaxation stops, often at its first step in the second functional, once it is predicted to gain under 4 meV more in the first or 8 meV in the second, and that gain is counted. One that runs out of steps may have up to 50 meV left. The size correction (after Kumagai and Oba) uses a static permittivity of 9.0 to 9.1 by axis.", "The remaining notes are on the crystal's structure and ground state.", "r²SCAN puts Cu's and Ag's filled d levels too high, so such a compound's gap is typically 0.6 to 1.1 eV too narrow, and can close."], "caution": "Some of these results are doubtful; see the notes after them.", "values": {"host_band_gap_eV": 2.25, "stable_charges": [2, 0], "further_charges_may_be_stable": true, "transition_levels": [{"charges": "+2/0", "above_valence_band_eV": 1.43, "below_conduction_band_eV": 0.82}], "formation_energy_with_fermi_level_at_valence_band_top_eV": {"+2": -1.25, "+1": 0.19, "0": 1.6}, "formation_energy_with_fermi_level_in_mid_gap_eV": 1.0, "growth_for_these_energies": {"favours_the_defect": "most", "chemical_potentials_from_elements_at_0_K_eV": {"Ga": -0.57, "Ag": 0.0}, "in_equilibrium_with": ["solid GaS from the Materials Project"]}, "opposite_growth": {"chemical_potentials_from_elements_at_0_K_eV": {"Ga": -2.29, "Ag": -0.17}, "in_equilibrium_with": ["solid AgS₂ (structure by analogy)", "solid Ag₂S from the Materials Project"], "adds_to_formation_energy_eV": 1.55}, "capture_of_a_carrier": {"charge_before": 0, "captures": "hole", "zero_phonon_line_eV": 1.41, "relaxation_energy_eV": 0.63, "mean_phonon_energy_meV": 24, "huang_rhys_factor": 26.4, "classical_barrier_to_nonradiative_capture_eV": 0.24, "emission_peak_if_radiative_eV": 0.78, "emission_width_at_300_K_eV": 0.44}}, "structure": {"cell": {"a": 5.756, "c": 10.392}, "sites": [["Ag", "4a", 0, 0, 0], ["Ga", "4b", 0, 0, 0.5], ["S", "8d", 0.2893, 0.25, 0.125]], "relaxed_in": "r²SCAN", "starting_structure": "a calculated one from the Materials Project"}, "ground_state": {"method": "r²SCAN", "program": "our DFT code", "energy_above_hull_meV_per_atom": 0, "magnetic_order": "none"}, "notes_on_the_results": {"notes": ["Aligned by the mean electrostatic potential, HSE06's valence-band top lies 0.49 eV below r²SCAN's, and its conduction-band bottom 0.22 eV above r²SCAN's, whose gap is 1.54 eV with the supercell's settings. Unless it is said below, a deep level stays put while those edges move, so its depth changes by that edge's shift.", "With r²SCAN, VASP also relaxed the states that are stable or nearly so in a larger supercell, of 96 atoms whose images lie 13.2 Å apart, and corrected them likewise. That changed their energies by −0.06 eV at +2, +0.03 eV at +1 and +0.03 eV at 0. The results include those changes, while the structures, the relaxation that follows a capture and any other state's energy are the first cell's. Counting from the valence-band top, the first cell alone gave (+2/+1) at 1.35 eV; (+1/0) at 1.42 eV.", "The level (+2/0) takes more than one electron at once, but there the charge +1 lies 0.01 eV higher, so near that a negative U isn't shown.", "At a charge of +2, it has 4 S at 2.35 Å, where Ag had 4 S at 2.56 Å. At a charge of 0, it has 4 S at 2.69 to 2.80 Å, where Ag had 4 S at 2.56 Å, and lies 0.4 Å off the site.", "At a charge of 0 the defect can capture a hole from the valence-band top, which frees 1.41 eV. The atoms then move, by 5.4 amu^½ Å in mass-weighted distance, and give 0.63 eV to phonons, so the emission peaks at 0.78 eV. Of that relaxation, 0.09 eV is the correction for the cell's size, mostly for the ions' polarisation beyond it. The motion and its forces are only those within the cell. By the forces that set off that motion, the phonons' mean energy is 24 meV, and so the Huang–Rhys factor is 26. That makes the band 0.29 eV wide at half its height in the cold, and 0.44 eV at 300 K. The two states' parabolas cross 0.24 eV up, which is the classical barrier to capture without light. Any error in HSE06's gap passes into these energies. This capture is at the level (+1/0), 1.41 eV above the valence-band top and 0.84 eV below the conduction-band bottom. That isn't among the levels above, since the state at a charge of +1 misses being stable by 0.01 eV where it comes nearest. In that state, with one unpaired electron and 38% of the atoms' spin on one Ga, it has 4 S at 2.54 Å, where Ag had 4 S at 2.56 Å. Stiff modes rule the phonons' mean energy, so the Huang–Rhys factor is a lower bound. In our tests in GaN, this method's emission peaks were 0.15 to 0.9 eV too low.", "No run was made at a negative charge, since the search stops where PBEsol shows no level of the defect's own for more electrons, so such a state isn't ruled out.", "With the Fermi level less than 0.62 eV above the valence-band top its energy is below zero, so it would form until it had pushed the Fermi level back.", "Places off the site weren't searched at a charge of +2, and so small an ion may lie lower at one. Only the nearest neighbours are listed, so longer bonds may be left out.", "The remaining notes are on the crystal's structure and ground state.", "The crystal's relaxation began in space group Cc with 8 atoms in the primitive cell, and ended within 0.03 Å of the higher symmetry of space group I-42d."]}, "run_times": {"this_property": ["Our DFT code, r²SCAN single point, 2 runs (8 atoms): 5 s (60 k-points) and 11 s (245 k-points) on 4 vCPUs (AMD EPYC).", "Our DFT code, HSE06 single point with band energies (8 atoms, 60 k-points, bands at 5 k-points): 75 s on 16 vCPUs (AMD EPYC).", "Our DFT code, r²SCAN single point with band energies (8 atoms, 5×5×5 k-mesh, bands at 4 k-points): 12 s on 4 vCPUs (AMD EPYC).", "Our DFT code, r²SCAN DFPT Γ-point phonons, permittivity and Born charges with their ground state (8 atoms, 100 k-points, further k-points of its own for the field's response): 51 s on 16 vCPUs (AMD EPYC).", "pydefect, finite-size charge corrections, 10 runs: 2 to 3 s each on 4 vCPUs, summing to 26 s.", "Its runs, timed or not, include those on the perfect crystal, and any on an element, but not those behind its hull of competing phases."]}}